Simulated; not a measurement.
{"formula": "Sb2Se3", "space_group": "C2/m", "property": "Seebeck coefficient against doping and temperature", "of": {"carriers": "electrons"}, "method": {"name": "Boltzmann equation at a constant relaxation time, on r²SCAN's bands with spin–orbit coupling and without rVV10", "program": "The DFT code and BoltzTraP2 26.3.1", "known_error": "In our tests on 18 doped crystals with gaps under 1 eV in r²SCAN, it missed 76 measured coefficients by 24 μV/K in the median, and nine in ten by under 100. Our checks add no k-points between the lines that a note describes, so a value can occasionally be off by several times what they show, above all where many bands cross near an edge, as in a supercell."}, "notes": ["The undoped values hang on the gap, and the coefficient above all on the assumption that electrons and holes have the same relaxation time. At 300 K they hold only for a perfect crystal, since a real one's defects can outnumber so few carriers.", "Each mass is that of one parabolic band with as many electrons and the same conductivity or Seebeck coefficient. Those are of the electrons alone, and count the undoped crystal's own among them.", "The values without an axis are for grains of all orientations side by side. In so low a symmetry the axes are the conductivity's principal ones, which are found anew at each doping and temperature.", "While one sign of carrier conducts, the coefficient depends on how the relaxation time changes with energy, and not on its length. The second set of values has scattering in proportion to the density of states, which in doped crystals missed measurements by more, nearly always falling short, and sometimes had the wrong sign.", "The highest power factor is sought among the dopings of 10¹⁷ to 10²¹ per cm³ that give the coefficient the carriers' own sign, and leave the Fermi level within 0.5 eV of the gap.", "Doping only moves the Fermi level in the static crystal's bands, which is crude at 10²¹ per cm³. Phonon drag and polarons are left out, and whether the crystal can be so doped or so heated isn't calculated.", "The remaining notes are on the crystal's structure and ground state.", "Without spin–orbit coupling, a narrow gap in r²SCAN+rVV10 of a compound of Sb, Te, Hg or Tl can be too wide as well as too narrow."], "caution": "Some of these results are doubtful; see the notes after them.", "structure": {"cell": {"a": 14.096, "b": 4, "c": 9.913, "beta": 96.68}, "sites": [["Sb", "4i", 0.1142, 0, 0.4524], ["Sb", "4i", 0.3044, 0, 0.8632], ["Se", "4i", 0.1245, 0, 0.9616], ["Se", "4i", 0.2761, 0, 0.3452], ["Se", "4i", 0.4689, 0, 0.7088]], "relaxed_in": "r²SCAN+rVV10", "starting_structure": "a guess, made by putting other elements into another crystal's structure, and relaxing or resizing it with learned potentials"}, "values": {"net_doping_per_cm3": [1e+18, 1e+19, 1e+20, 1e+21], "seebeck_coefficient_microvolt_per_K": {"300 K": [-398, -226, -119, -21], "600 K": [-512, -359, -187, -47], "900 K": [-231, -358, -231, -72]}, "seebeck_coefficient_with_scattering_by_density_of_states_microvolt_per_K": {"300 K": [-296, -115, -29, -11], "600 K": [-410, -233, -90, -21], "900 K": [-299, -289, -144, -32]}, "seebeck_coefficient_by_axis_microvolt_per_K": {"best conducting": {"300 K": [-386, -209, -141, -23], "600 K": [-552, -386, -209, -47], "900 K": [-356, -403, -248, -70]}, "second": {"300 K": [-403, -235, -93, -17], "600 K": [-485, -328, -159, -42], "900 K": [-187, -326, -207, -72]}, "third": {"300 K": [-428, -256, -110, -23], "600 K": [-450, -345, -166, -55], "900 K": [28, -258, -212, -90]}}, "conductivity_over_relaxation_time_1e18_per_ohm_m_s": {"300 K": [0.14, 1.3, 11, 64], "600 K": [0.12, 1.1, 9.5, 62], "900 K": [0.54, 1.1, 8.4, 59]}, "conductivity_over_relaxation_time_by_axis_1e18_per_ohm_m_s": {"best conducting": {"300 K": [0.19, 1.8, 16, 130], "600 K": [0.17, 1.6, 16, 120], "900 K": [0.78, 1.7, 14, 120]}, "second": {"300 K": [0.17, 1.7, 12, 47], "600 K": [0.13, 1.2, 9.6, 46], "900 K": [0.55, 1.1, 7.8, 45]}, "third": {"300 K": [0.049, 0.47, 4.0, 16], "600 K": [0.048, 0.41, 3.4, 17], "900 K": [0.28, 0.42, 2.9, 17]}}, "undoped_seebeck_coefficient_microvolt_per_K": {"300 K": -393, "600 K": -241, "900 K": -191}, "undoped_seebeck_coefficient_with_scattering_by_density_of_states_microvolt_per_K": {"300 K": -747, "600 K": -396, "900 K": -290}, "undoped_seebeck_coefficient_by_axis_microvolt_per_K": {"best conducting": {"300 K": -349, "600 K": -380, "900 K": -332}, "second": {"300 K": -618, "600 K": -243, "900 K": -145}, "third": {"300 K": 34, "600 K": 70, "900 K": 83}}, "undoped_conductivity_over_relaxation_time_1e18_per_ohm_m_s": {"300 K": 5e-05, "600 K": 0.039, "900 K": 0.51}, "undoped_conductivity_over_relaxation_time_by_axis_1e18_per_ohm_m_s": {"best conducting": {"300 K": 6.5e-05, "600 K": 0.051, "900 K": 0.72}, "second": {"300 K": 6e-05, "600 K": 0.044, "900 K": 0.52}, "third": {"300 K": 2.5e-05, "600 K": 0.023, "900 K": 0.28}}, "undoped_carriers_of_each_sign_per_cm3": {"300 K": 250000000000000.0, "600 K": 2.6e+17, "900 K": 4.1e+18}, "fermi_level_above_the_conduction_band_bottom_eV": {"300 K": [-0.04, 0.02, 0.12, 0.36], "600 K": [-0.17, -0.05, 0.09, 0.36], "900 K": [-0.22, -0.15, 0.04, 0.34]}, "conductivity_mass_in_electron_masses": {"300 K": [0.2, 0.22, 0.26, 0.44], "600 K": [0.26, 0.27, 0.3, 0.45], "900 K": [0.32, 0.32, 0.34, 0.48]}, "seebeck_mass_in_electron_masses": {"300 K": [0.48, 0.56, 0.96, 0.71], "600 K": [0.79, 0.81, 0.92, 0.78], "900 K": [0.88, 0.88, 0.91, 0.83]}, "highest_power_factor_over_relaxation_time_1e10_W_per_m_K2_s": {"300 K": 16, "600 K": 35, "900 K": 51}, "doping_at_that_power_factor_per_cm3": {"300 K": 1e+20, "600 K": 2e+20, "900 K": 2e+20}, "seebeck_coefficient_at_that_power_factor_microvolt_per_K": {"300 K": -107, "600 K": -151, "900 K": -165}, "gap_of_these_bands_eV": 0.55}, "ground_state": {"method": "r²SCAN+rVV10", "program": "dft", "energy_above_hull_meV_per_atom": 16, "magnetic_order": "none"}, "notes_on_the_results": {"notes": ["The undoped crystal's own electrons and holes change the coefficient by 10 μV/K or more up to 10¹⁸ per cm³ at 600 K and up to 10¹⁹ at 900 K, and the second set's often at heavier doping and lower temperature too. Those values hang on the gap, and on giving electrons and holes the same relaxation time. r²SCAN usually makes a gap too narrow. HSE06 gives these bands a gap of 0.75 eV.", "The bands have a gap of 0.55 eV, against a gap of 0.62 eV without spin–orbit coupling.", "Within 0.3 eV of their bottom, the conduction bands have minima at a point near k = (0.4, 0, −0.47) (2 valleys), at a point near k = (1, 0.17, 0) (2 valleys, 0.09 eV higher) and at the zone-boundary point k = (1, 0, 0) (one valley, 0.11 eV higher). Here k is in the reciprocal axes of the conventional cell. Valleys with a barrier of under 15 meV between them count as one. Where two bands cross, the interpolation can make the crossing look like a valley.", "The sums count the calculated bands' states within 1.2 eV of the band edges, with BoltzTraP2's limit on the Fermi function's argument (fd._FD_XMAX) set to 60. For the second set, our script finds the mean squared velocity at each energy in bins of 0.005 meV, on up to eight randomly shifted k-meshes.", "BoltzTraP2 interpolated the bands from 1,972 k-points that symmetry leaves distinct, and misses further points near the edges by about 1 meV. The crystal's lattice planes lie up to 9.8 Å apart, so each k-point near a band edge was put on a line of 12 across the zone, at right angles to those planes. As a check, the sums were repeated with lines of half as many, and with a Fourier series that is smoother from one line to the next, each time with other random shifts. That changes the given tables of Seebeck coefficients and conductivities by 5% or less, with a coefficient's size taken as at least 86 μV/K and at most 500.", "The remaining notes are on the crystal's structure and ground state.", "The crystal lies 16 meV per atom above another structure of this formula, a measured one (COD 1537807) in space group Pnma, whose strongest bonds, judged by their lengths, form chains."]}, "run_times": {"this_property": ["r²SCAN single point, 2 runs (10 atoms): 9 s (40 k-points) and 14 s (144 k-points) on 4 vCPUs (AMD EPYC).", "r²SCAN single point with band energies (10 atoms, 96 k-points, bands at 141 k-points): 16 s on 16 vCPUs (AMD EPYC).", "r²SCAN single point with band energies, 3 runs (10 atoms, 96 k-points): from 12 s (bands at 10 k-points) to 18 s (bands at 39 k-points) on 4 vCPUs (AMD EPYC), summing to 47 s.", "r²SCAN+SOC single point with band energies, 12 runs (10 atoms, 80 k-points): from 25 s (bands at 43 k-points) to 3.5 min (bands at 228 k-points) on 16 vCPUs, summing to 16 min.", "BoltzTraP2, band interpolation and Boltzmann transport, 3 runs (10 atoms, 8 bands): from 40 s to 86 s (both of those: 1,972 irreducible k-points) on 4 vCPUs (AMD EPYC), summing to 3.2 min.", "BoltzTraP2, band interpolation and search for valleys (10 atoms, 8 bands, 607 irreducible k-points): 12 s on 4 vCPUs (AMD EPYC).", "Together these used 4.7 vCPU-hours."]}}